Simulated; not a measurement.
{"formula": "CuWO4", "space_group": "P-1", "property": "each d shell's own U and V, and the gap and moments with them", "method": {"name": "linear response for U and V in r²SCAN, starting from the crystal as relaxed in r²SCAN", "program": "dft", "settings": {"element": "Cu"}, "run_in": "r²SCAN+U+V", "as_run": ["The DFT code calculated U and V by linear response in r²SCAN, from small finite shifts of the levels, in the ground state's magnetic order and with no atom moved, and repeated that until they were self-consistent."], "by_quantity": ["band gap, spin moment of Cu: r²SCAN with its own U and V"], "in_general": "U, the repulsion within a d shell, and V, that with the ligands' p shells, come from their occupations' response to shifted levels, self-consistently in r²SCAN, on the ground state's structure and magnetic order. A U belongs to its functional and orbitals, here the 2+ ions'. Gaps missed measured ones by 0.4 eV on average in chlorides, bromides and chalcogenides, and 1 in oxides. MnF₂'s is over 3 eV too narrow. The DFT code calculates the states, their responses and each U and V. Our own scripts take means, gaps and orbitals' shares from its outputs, and the middle of any V that it gives only as a range.", "caveats": ["U and V are calculated, but the orbitals on which they act were chosen here partly for giving gaps nearer to some measured ones, perhaps including this crystal's."]}, "notes": ["The DFT code calculated U and V by linear response in r²SCAN, from small finite shifts of the levels, in the ground state's magnetic order and with no atom moved, and repeated that until they were self-consistent."], "values": {"mean_U_by_linear_response_in_r²SCAN_in_eV": 7.82, "mean_V_to_the_ligands_by_linear_response_in_r²SCAN_in_eV": 1.1, "band_gap_by_r²SCAN+U+V_in_eV": 3.7, "band_gap_by_r²SCAN+U_with_its_own_U_and_no_V_in_eV": 3.53, "largest_moment_of_an_atom_by_r²SCAN+U+V_in_μB": 0.8}, "structure": {"cell": {"a": 4.72, "b": 4.874, "c": 5.874, "alpha": 87.78, "beta": 82.03, "gamma": 86.96}, "sites": [["Cu", "2i", 0.0065, 0.2476, 0.3447], ["W", "2i", 0.4779, 0.2551, 0.8279], ["O", "2i", 0.2348, 0.9036, 0.3806], ["O", "2i", 0.2491, 0.4297, 0.649], ["O", "2i", 0.2832, 0.9485, 0.911], ["O", "2i", 0.2858, 0.4289, 0.1206]], "relaxed_in": "r²SCAN", "starting_structure": "a measured one from the Crystallography Open Database"}, "notes_on_the_results": {"notes": ["U: Cu 7.82 and W 3.67 eV. V: Cu–O 1.36 eV at 1.93 Å and 0.64 eV at 2.47 Å, with 0.71 to 1.35 eV at lengths between; W–O 0.93 eV at 1.77 Å and 0.64 eV at 2.20 Å, with 0.78 to 0.96 eV at lengths between.", "Raising the d levels of one Cu atom drives electrons out of its shell at 0.0484 per eV with the potential held, and at 0.0360 once the other electrons have responded. U is roughly the difference of those two rates' reciprocals.", "Occupations of the natural d orbitals, out of 1: Cu, 9.15 electrons, majority 1.00 × 5 and minority 0.99 × 4, 0.20; W, 3.44 electrons, 0.38 × 2, 0.32 × 3 of each spin.", "Band gap: U and V give 3.70 eV, the same U alone gives 3.53 eV, and plain r²SCAN gives 1.28 eV.", "Moments within atomic spheres, with U and V, with the same U alone and with neither, in turn: Cu 0.80, 0.83 and 0.68 μB.", "Within 0.3 eV of the k-mesh's band edges, the valence band is 93% O p and 4% Cu d, and the conduction band 45% Cu d, 36% W d and 16% O p. Here d is counted on the 2+ ions' orbitals. So large a U sinks the filled d levels too far: the top came out mostly O p even in oxides whose real top is a 3d shell's, such as LiCoO₂, so this can't show whether the real top is d or p."]}, "run_times": {"this_calculation": ["r²SCAN+U+V self-consistent Hubbard parameters by finite-difference linear response in the cell and a supercell, with ground states and bands (192 atoms, 2 k-points, spin-polarised): 2.7 h on 60 vCPUs (AMD EPYC)."]}}